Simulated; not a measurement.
{"formula": "Li4AgAl", "space_group": "Immm", "property": "electric field gradients and quadrupole couplings", "method": {"name": "r²SCAN", "program": "dft", "known_error": "In our tests on 74 crystals, 83 quadrupole couplings of various elements lay typically 10% from the measured ones, and within 25% four times in five, though small ones can be far off."}, "notes": ["The gradients are for atoms at rest. Vzz is the tensor's principal value of largest size. A coupling is the size of eQVzz/h, for the isotope's tabulated quadrupole moment Q (Stone, IAEA, INDC(NDS)-0833, 2021)."], "caution": "Some of these results are doubtful; see the notes after them.", "values": {"sites": {"Li": {"Vzz_1e21_V_per_m2": 0.08, "asymmetry": 0.33, "isotope": "7Li", "quadrupole_coupling_size_MHz": 0.076, "highest_NQR_line_MHz": 0.039}, "Ag": {"Vzz_1e21_V_per_m2": -7.71, "asymmetry": 0.05}, "Al": {"Vzz_1e21_V_per_m2": 1.2, "asymmetry": 0.73, "Vzz_axis": "along a", "isotope": "27Al", "quadrupole_coupling_size_MHz": 4.24, "highest_NQR_line_MHz": 1.17}}}, "structure": {"cell": {"a": 4.566, "b": 5.306, "c": 7.914}, "sites": [["Li", "8l", 0, 0.2488, 0.3318], ["Ag", "2a", 0, 0, 0], ["Al", "2d", 0.5, 0, 0.5]], "relaxed_in": "r²SCAN", "starting_structure": "a calculated one from the Open Quantum Materials Database"}, "ground_state": {"method": "r²SCAN", "program": "dft", "energy_above_hull_meV_per_atom": 0, "magnetic_order": "none"}, "notes_on_the_results": {"notes": ["By Löwdin's projections, Al's p orbital along the axis of Vzz holds 1.06 electrons, and the two across it 1.11 each on average. These counts move charge from anions to cations, so they compare only between sites with like neighbours, and to about 0.03 electron. In our tests an imbalance of under 0.2 electron followed the gradient poorly.", "At Li and Ag, a coarser mesh of k-points may change the gradient by up to a quarter, or by 0.04 × 10²¹ V/m² where it is small."]}, "run_times": {"this_property": ["r²SCAN single point with electric field gradients (6 atoms, 4,608 k-points): 11 s on 16 vCPUs (Intel Xeon).", "r²SCAN single point with electric field gradients (6 atoms, 1,944 k-points): 17 s on 4 vCPUs (Intel Xeon).", "r²SCAN single point (6 atoms, 1,024 k-points): 15 s on 4 vCPUs (Intel Xeon).", "Together these used 5.1 vCPU-minutes."]}}